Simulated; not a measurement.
{"formula": "Ca3MnO4", "space_group": "C2/m", "property": "band gap", "method": {"name": "HSE06, without phonons or spin–orbit coupling", "program": "dft", "known_error": "We have no test on such salts of divalent manganese, and in our tests on ten ionic halides without moments, to which it gave 4 to 6 eV, HSE06 was 1.1 to 2.6 eV narrower than the measured band gap."}, "notes": ["Whether the gap is direct is judged in the zone of the magnetic cell, which is twice as large as the crystal's primitive cell and folds its bands.", "Excitations within a partly filled d shell can absorb light far below this gap.", "The remaining notes are on the crystal's structure and ground state.", "r²SCAN+U can choose the wrong magnetic order, or give one to a crystal that really has none."], "structure": {"cell": {"a": 11.007, "b": 3.331, "c": 5.77, "beta": 99.89}, "sites": [["Ca", "2a", 0, 0, 0], ["Ca", "4i", 0.2489, 0, 0.7458], ["Mn", "2d", 0, 0.5, 0.5], ["O", "4i", 0.1198, 0, 0.3805], ["O", "4i", 0.3754, 0, 0.131]], "relaxed_in": "r²SCAN+U (U = 1.7 eV on Mn)", "starting_structure": "a calculated one from the Materials Project"}, "values": {"band_gap_eV": 4.43, "gap_type": "direct", "least_direct_gap_eV": 4.43, "sizes_of_the_largest_moments_within_atomic_spheres_μB": {"Mn": 4.35}}, "ground_state": {"method": "r²SCAN+U", "program": "dft", "energy_above_hull_meV_per_atom": 20, "band_gap_eV": 3.48, "magnetic_order": "antiferromagnetic"}, "run_times": {"this_property": ["HSE06 single point with band energies (16 atoms, 36 k-points, bands at 8 k-points, spin-polarised): 95 s on 16 vCPUs (AMD EPYC)."]}}